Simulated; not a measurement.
{"formula": "La3GeBi", "space_group": "Cmcm", "property": "magnetic ground state among collinear orders", "method": {"name": "r²SCAN+rVV10", "program": "dft", "known_error": "On metals with no moment on V to Ni or in an f shell in our tests, it told rightly whether a magnet has a net moment or is an antiferromagnet in 4 of 7, gave moments to 7 of 18 that have no magnetic order, and made weak magnets' moments several times too large. Its competing phases and elements may have used any of our builds. Put on one zero, their energies agreed within 0.13 meV per atom in nine of ten, but about one magnetic run in fifty ended in another state."}, "notes": ["The moments are spins alone, and a site's is that within a sphere whose radius is about 0.4 of its atom's shortest bond.", "A label such as La1 counts that element's sites, in the structure's order.", "The values with spin–orbit coupling rest on a further run, with no atom moved and the spins started along c. All the others leave it out.", "r²SCAN+rVV10 can give a metal moments that are too large, or that the real one lacks, and can choose the wrong order."], "caution": "Some of these results are doubtful; see the notes after them.", "structure": {"cell": {"a": 4.579, "b": 12.455, "c": 11.57}, "sites": [["La", "4c", 0, 0.0554, 0.25], ["La", "8f", 0, 0.3512, 0.0544], ["Ge", "4a", 0, 0, 0], ["Bi", "4c", 0, 0.7554, 0.25]], "relaxed_in": "r²SCAN+rVV10", "starting_structure": "a calculated one from the Alexandria database"}, "values": {"magnetic_order": "ferromagnetic", "kind_of_order_is_decided_in_this_method": false, "net_moment_μB_per_formula_unit": 1.02, "magnetisation_T": 0.072, "site_moments_μB": {"La1": 0.13, "La2": 0.08}, "spin_polarisation_at_fermi_level_percent": -1, "with_spin_orbit": {"net_spin_moment_μB_per_formula_unit": 0.98}, "without_it_on_the_same_k_points": {"net_spin_moment_μB_per_formula_unit": 1.0}, "list_of_orders": [{"order": "parallel spins", "energy_meV_per_magnetic_atom": 0}, {"order": "no moments", "energy_meV_per_magnetic_atom": 35}]}, "ground_state": {"method": "r²SCAN+rVV10", "program": "dft", "energy_above_hull_meV_per_atom": 66}, "notes_on_the_results": {"notes": ["By their coarse meshes of k-points, the list's energies can be several meV off.", "The polarisation is averaged over about 0.1 eV, and is negative since it favours the minority spin.", "The magnetic order is undecided, since a rougher run with opposed spins, which are slight within the atomic spheres, ended near or below parallel spins and wasn't followed up. The values are for the lowest of the other states.", "No state is clearly lower than this one, of those found from seven collinear starts. The list's distances and energies, per La, are from rougher runs with fewer k-points, on the structure relaxed from parallel spins. With the two compared states relaxed and with the full k-points, the best other state lies 33 meV per La higher. Most of the moment lies outside the spheres of the atoms that count as magnetic, so these energies aren't couplings between those atoms' spins. One rougher run, whose opposed spins are slight within the atomic spheres, ended 1.5 meV per La below parallel spins, and isn't counted among the other states. So parallel spins may lead by less or not at all."]}}